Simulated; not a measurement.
{"formula": "Cs3US4", "space_group": "P2/c", "property": "magnetic ground state among collinear orders", "method": {"name": "r²SCAN+rVV10", "program": "dft", "known_error": "On compounds of Ce, Yb and the actinides in our tests, it told rightly whether a magnet has a net moment or is an antiferromagnet in 29 of 41, and gave moments to 30 of 43 that have no magnetic order. Its competing phases and elements may have used any of our builds. Put on one zero, their energies agreed within 0.13 meV per atom in nine of ten, but about one magnetic run in fifty ended in another state."}, "notes": ["The moments are spins alone, and a site's is that within a sphere whose radius is about 0.4 of its atom's shortest bond.", "A label such as S1 counts that element's sites, in the structure's order.", "The values with spin–orbit coupling rest on a further run, with no atom moved and the spins started along c. All the others leave it out. A small change in an actinide's spin doesn't show that the coupling matters little.", "A partly filled 5f shell has several states in r²SCAN, and a calculation can end in one that is up to 0.1 eV per atom above the lowest, with another gap and another ranking of the magnetic orders.", "The moments on uranium are the spins alone, without the orbital moment, which opposes the spin and is usually as large or larger. The real moments on uranium, and their order, may be quite different, or they may vanish.", "r²SCAN puts the filled 5f levels of uranium too high and the empty ones too low, so the real gap may be much wider than r²SCAN's.", "With spin–orbit coupling a gap in r²SCAN+rVV10 is usually too narrow, so it needn't be nearer the real one than the gap without."], "caution": "Some of these results are doubtful; see the notes after them.", "values": {"magnetic_order": "antiferromagnetic", "kind_of_order_is_decided_in_this_method": true, "net_moment_μB_per_formula_unit": 0.0, "site_moments_μB": {"U": [1.2, -1.2], "S1": [0.05, -0.05]}, "with_spin_orbit": {"sizes_of_spin_moments_μB": {"U": 1.08}}, "without_it_on_the_same_k_points": {"sizes_of_spin_moments_μB": {"U": 1.2}}, "list_of_orders": [{"order": "spins opposed in all of the U–U pairs at 4.21 Å, all at 8.25 Å and none at 8.30 Å", "energy_meV_per_magnetic_atom": -7.0}, {"order": "spins opposed in all of the U–U pairs at 4.21 Å, none at 8.25 Å and none at 8.30 Å", "energy_meV_per_magnetic_atom": -6.9}, {"order": "spins opposed in all of the U–U pairs at 4.21 Å, none at 8.25 Å and all at 8.30 Å", "energy_meV_per_magnetic_atom": -6.8}, {"order": "the ground state's order (spins opposed in all of the U–U pairs at 4.21 Å, all at 8.25 Å and all at 8.30 Å)", "energy_meV_per_magnetic_atom": -6.8}, {"order": "parallel spins", "energy_meV_per_magnetic_atom": 0}]}, "structure": {"cell": {"a": 8.395, "b": 9.422, "c": 7.362, "beta": 108.26}, "sites": [["Cs", "2e", 0, 0.1, 0.25], ["Cs", "2e", 0, 0.6131, 0.25], ["Cs", "2f", 0.5, 0.3951, 0.25], ["U", "2f", 0.5, 0.8915, 0.25], ["S", "4g", 0.2935, 0.2965, 0.563], ["S", "4g", 0.3292, 0.0945, 0.0067]], "relaxed_in": "r²SCAN+rVV10", "starting_structure": "a guess, made by putting other elements into another crystal's structure, and relaxing or resizing it with learned potentials"}, "ground_state": {"method": "r²SCAN+rVV10", "program": "dft", "energy_above_hull_meV_per_atom": 0}, "notes_on_the_results": {"notes": ["By their coarse meshes of k-points, the list's energies can be several meV off.", "Learned potentials relaxed some other structures of this formula and put them higher, and DFT didn't calculate them, so one may still be lower.", "Spins are opposed in all of the U–U pairs at 4.21 Å. The spins form alternating (001) layers, 3.5 Å apart.", "This is the lowest state found from ten collinear starts. The list's distances and energies, per U, are from rougher runs with fewer k-points, on the structure relaxed from parallel spins. With the full k-points, and relaxed only where that promised a gain, this state lies 6.8 meV per U below parallel spins. Relaxing this order promised next to no gain, so its structure is the one to which the parallel start relaxed. The order that is lowest in the list has no final run to set against this one, so the pattern of the opposed spins is in doubt. The list leaves out further states, from −3.5 up."]}}